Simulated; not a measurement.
{"formula": "Li2CuFeO4", "space_group": "P2/m", "property": "refractive index and optical absorption", "method": {"name": "r²SCAN+U by independent particles, moved to HSE06's gap, without excitons, local fields, phonons or spin–orbit coupling", "program": "dft", "known_error": "We have no test on magnets, and in our tests on 54 other crystals with direct gaps over 1.2 eV, it missed the refractive index measured below the gap by 3% on average."}, "notes": ["The onsets share the error of HSE06's gap. In our tests on 44 magnetic insulators of 3d metals, HSE06 missed the measured gap, mostly an edge of absorption, by 0.7 eV on average, and was usually too wide.", "The remaining notes are on the crystal's structure and ground state.", "r²SCAN binds monovalent Cu in oxides too weakly against divalent Cu and the metal, by about 0.1 eV for each Cu atom in our test against measurement. So it makes Cu₂O unstable against CuO and Cu, though the real one is stable.", "r²SCAN+U can choose the wrong magnetic order, or give one to a crystal that really has none."], "caution": "Some of these results are doubtful; see the notes after them.", "structure": {"cell": {"a": 5.038, "b": 2.925, "c": 5.096, "beta": 109.33}, "sites": [["Li", "1a", 0, 0, 0], ["Li", "1e", 0.5, 0.5, 0], ["Cu", "1f", 0, 0.5, 0.5], ["Fe", "1g", 0.5, 0, 0.5], ["O", "2m", 0.2392, 0, 0.7297], ["O", "2n", 0.2545, 0.5, 0.2675]], "relaxed_in": "r²SCAN+U (U = 2.5 eV on Fe)", "starting_structure": "a calculated one from the Alexandria database"}, "values": {"refractive_index_at_long_wavelengths": 2.38, "electronic_permittivity": 5.65, "refractive_index_at_589_nm": 2.75, "refractive_index_at_589_nm_by_polarisation": {"perpendicular to the ab plane": 2.53, "along b": 2.79, "along a": 2.91}, "birefringence_at_long_wavelengths": 0.225, "birefringence_at_589_nm": 0.376, "abbe_number": null, "onset_of_direct_absorption_at_1_per_μm_eV": 2.13, "onset_above_band_gap_eV": 0.26, "onset_of_direct_absorption_at_10_per_μm_eV": 2.61, "direct_absorption_at_589_nm_per_μm": 0.88, "efficiency_of_an_ideal_solar_cell_0.5_μm_thick_by_direct_absorption_percent": 15.4}, "ground_state": {"method": "r²SCAN+U", "program": "dft", "energy_above_hull_meV_per_atom": 31, "magnetic_order": "antiferromagnetic"}, "notes_on_the_results": {"notes": ["Every transition is moved up by 1.14 eV, which makes the least direct gap 2.02 eV, as in HSE06. The band gap in HSE06 is 1.87 eV, and without phonons nothing is absorbed between the two.", "The transition across r²SCAN+U's least direct gap is forbidden or nearly so: its Kane energy 2|p|²/m is under 0.01 eV. The first transition at that point whose mean Kane energy is 1 eV or more lies 2.33 eV higher.", "Some polarisation reaches 1 per μm at 2.08 eV, and at 2.52 eV all of them do, a spread of 0.44 eV. The first polarisation lies at 16° from a and the last at 7° from a, 8° apart. In between, the strongest absorption falls back to 1.3 per μm, at 2.42 eV.", "Up to 9 eV, the mean ε₂, smoothed by 0.1 eV, has peaks of 8.2 at 3.1 eV, 5.1 at 4.2 eV and 4.9 at 6.1 eV.", "Light of 589 nm lies above the direct gap, so the index there is the real part of a complex one, which we haven't tested and which can change fast with the wavelength. The mean index rises by 0.6796 from 656 to 486 nm, for an Abbe number of 2.6, which doesn't count, since the crystal absorbs at or near those wavelengths.", "Sunlight (AM1.5G) offers 17.7 mA/cm² above the band gap of 1.87 eV, of which a film 500 nm thick on a mirror, with no reflection at its front, absorbs 10.7 by direct transitions. With only the radiative loss of a perfect absorber with that gap, a film's efficiency would be 15.4%. That is as uncertain as the absorption near the edge.", "The shift exceeds the gap that it corrects, so the strength of the absorption near the edge is uncertain. Where that absorption is strong, the index is uncertain too, even at long wavelengths. In a magnet one shift for all transitions is crude, and those within an ion's own shell, which colour many such crystals, are missing.", "The remaining notes are on the crystal's structure and ground state.", "Another structure of this formula, one from the Materials Project in space group I-4m2, lies 14 meV per atom below the crystal.", "The crystal has moments on Cu, which has no U, and in our tests on such compounds the gap in r²SCAN+U was typically a third of HSE06's."]}, "run_times": {"this_property": ["HSE06 single point with band energies (16 atoms, 48 k-points, bands at 4 k-points, spin-polarised): 62 s on 16 vCPUs (Intel Xeon).", "r²SCAN+U single point with independent-particle optics (16 atoms, 280 k-points, 140-point k-mesh for the optics, 112 bands, k·p interpolation between the k-points, spin-polarised): 52 s on 16 vCPUs (Intel Xeon).", "r²SCAN+U single point with independent-particle optics (16 atoms, 280 k-points, 1 k-point for the optics, 30 empty bands, spin-polarised): 33 s on 16 vCPUs (Intel Xeon).", "Together these used 39 vCPU-minutes."]}}